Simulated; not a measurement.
{"material": "amorphous Hf₀.₉La₀.₁O₁.₆₇N₀.₁₉ on 3C-SiC", "family": "amorphous insulators on silicon, germanium and other cubic channels", "design": {"channel": "3C-SiC", "host": "Hf", "guest": "La", "share": 0.1, "nitrogen": 0.1}, "what": "one cell of amorphous Hf₀.₉La₀.₁O₁.₆₇N₀.₁₉", "formula": "Hf32La3N7O58", "method": "Quenched from the melt with the learned potential PET-MAD, which also gave the vibrations, and relaxed with its cell in r²SCAN (our DFT code). The gap with vibrations is from one snapshot, so its difference from the gap at rest is noisy. A gap is at Γ. It passes over one filled level for every 20 anions, and up to as many empty ones that are spread over fewer than ten atoms. The optical permittivity is from r²SCAN in VASP.", "check_against_measurements": {"summary": "This method failed its check, against internal photoemission from one group on 12 channels and photoemission from seven groups on silicon. Between channels, a change in the insulator's conduction edge over the channel's valence edge was 0.68 eV off (root mean square), where 0.5 was allowed and predicting no change gives 0.70. A change of insulator was 0.69 eV off for electrons, against 0.64, and 0.87 for holes, against 0.92. Without silica, both were about twice as far off as predicting no change. Against internal photoemission, the conduction edges of insulators other than silica lay 0.5 eV too low on silicon, on average, and 0.5 eV too high on germanium. Barriers for holes were 0.7 eV too high on average, and Al₂O₃'s and HfO₂'s on silicon 0.9 to 2.3 eV too high. Nine of the alloy channels weren't compared, SiGe among them. The channel's gap, which the barrier for electrons subtracts, is unchecked, as are the density, the permittivity and the bonds.", "properties": {}}, "caveats": ["By our own rule, a cell is partly crystallised if its cations' strongest Bragg peak is over half a perfect crystal's. Glassy ones have 0.15 to 0.4 of it, and some lie between.", "The hybrid's gaps of these glasses can miss those of real films by about 2 eV either way. Silica's is 9.9 eV against a measured 8.9 (Afanas'ev and Stesmans, 2000)."], "quench_ps": 14.4, "partly_crystallised": false, "density_g_cm3": 8.657, "optical_permittivity_zz": 4.29, "gap_ev": {"r2scan": 3.851, "hse06": 4.774, "dielectric_dependent_pbe0": 5.382, "dielectric_dependent_pbe0_with_vibrations": 5.215}, "cations": {"Hf": {"anions_around": 6.219, "median_bond_angstrom": 2.114}, "La": {"anions_around": 7.333, "median_bond_angstrom": 2.554}}, "largest_force_left_ev_angstrom": 0.03, "structure_from_learned_potential": {"lattice_angstrom": [[11.11, 0.0, 0.0], [0.0, 11.11, 0.0], [0.0, 0.0, 11.11]], "sites_fractional": [["Hf", 0.6784, 0.7108, 0.1734], ["O", 0.8158, 0.0051, 0.494], ["N", 0.3988, 0.9469, 0.1936], ["O", 0.6976, 0.8243, 0.6141], ["Hf", 0.6338, 0.1392, 0.8139], ["Hf", 0.5445, 0.5105, 0.4864], ["Hf", 0.3667, 0.2359, 0.992], ["Hf", 0.4094, 0.8644, 0.3598], ["O", 0.664, 0.054, 0.969], ["O", 0.0037, 0.672, 0.9487], ["O", 0.0499, 0.8709, 0.4057], ["Hf", 0.6535, 0.7657, 0.4495], ["O", 0.9739, 0.6774, 0.6994], ["O", 0.4792, 0.6908, 0.4917], ["O", 0.2684, 0.0492, 0.6924], ["Hf", 0.4828, 0.6714, 0.901], ["Hf", 0.1714, 0.3733, 0.1742], ["N", 0.0878, 0.1095, 0.5424], ["Hf", 0.1512, 0.7129, 0.3176], ["La", 0.6565, 0.4278, 0.9824], ["O", 0.1666, 0.5849, 0.5242], ["O", 0.7977, 0.5691, 0.1657], ["O", 0.6731, 0.3732, 0.4508], ["O", 0.4592, 0.8464, 0.9637], ["La", 0.7689, 0.6447, 0.713], ["Hf", 0.8909, 0.9509, 0.3347], ["O", 0.5422, 0.6113, 0.0866], ["O", 0.4166, 0.436, 0.3724], ["Hf", 0.9293, 0.0719, 0.6526], ["Hf", 0.2504, 0.425, 0.4655], ["Hf", 0.0493, 0.5094, 0.6674], ["O", 0.5293, 0.9985, 0.7337], ["O", 0.4308, 0.7524, 0.745], ["O", 0.3794, 0.507, 0.5946], ["Hf", 0.0454, 0.8061, 0.07], ["Hf", 0.7566, 0.4406, 0.3023], ["O", 0.2662, 0.7844, 0.4643], ["Hf", 0.1807, 0.211, 0.6736], ["O", 0.0202, 0.6682, 0.1971], ["N", 0.1748, 0.848, 0.1952], ["Hf", 0.9538, 0.5356, 0.0608], ["O", 0.0721, 0.4218, 0.8272], ["O", 0.2958, 0.0017, 0.4224], ["O", 0.2178, 0.2142, 0.0972], ["O", 0.7718, 0.0346, 0.7379], ["Hf", 0.7437, 0.332, 0.618], ["Hf", 0.4343, 0.3704, 0.7221], ["O", 0.7883, 0.796, 0.326], ["O", 0.9993, 0.3411, 0.0908], ["N", 0.1062, 0.3588, 0.5698], ["O", 0.7075, 0.6046, 0.5051], ["O", 0.0195, 0.1825, 0.7719], ["Hf", 0.3163, 0.6827, 0.6123], ["O", 0.2834, 0.3215, 0.8377], ["O", 0.547, 0.9334, 0.462], ["Hf", 0.3716, 0.9384, 0.7972], ["Hf", 0.3186, 0.808, 0.0878], ["O", 0.7667, 0.2717, 0.8058], ["O", 0.7159, 0.8367, 0.0601], ["O", 0.5217, 0.2807, 0.8626], ["O", 0.1964, 0.6112, 0.7612], ["N", 0.9151, 0.3587, 0.3211], ["O", 0.3244, 0.6428, 0.0017], ["O", 0.4925, 0.1898, 0.1075], ["O", 0.3493, 0.4107, 0.1028], ["O", 0.5635, 0.7885, 0.2838], ["Hf", 0.6539, 0.0018, 0.5888], ["O", 0.2141, 0.5192, 0.2938], ["Hf", 0.2354, 0.5036, 0.9013], ["Hf", 0.0681, 0.7931, 0.8005], ["O", 0.5945, 0.443, 0.6615], ["Hf", 0.1693, 0.9419, 0.5475], ["N", 0.8479, 0.4576, 0.9374], ["Hf", 0.8748, 0.2203, 0.187], ["O", 0.9426, 0.9192, 0.1572], ["O", 0.1386, 0.5055, 0.0528], ["O", 0.8713, 0.4614, 0.6537], ["Hf", 0.5072, 0.0181, 0.0638], ["O", 0.6473, 0.6152, 0.8739], ["O", 0.7835, 0.0609, 0.2075], ["Hf", 0.9352, 0.3023, 0.8967], ["O", 0.018, 0.9172, 0.6746], ["O", 0.622, 0.1871, 0.629], ["O", 0.3425, 0.7038, 0.2508], ["O", 0.4163, 0.508, 0.8426], ["O", 0.9908, 0.1205, 0.3026], ["O", 0.5931, 0.5514, 0.3004], ["O", 0.8727, 0.2248, 0.556], ["Hf", 0.4173, 0.539, 0.218], ["O", 0.1911, 0.8419, 0.9468], ["O", 0.3342, 0.2863, 0.596], ["Hf", 0.8251, 0.981, 0.0284], ["O", 0.952, 0.8961, 0.922], ["O", 0.7236, 0.3266, 0.1711], ["N", 0.3827, 0.0649, 0.9338], ["La", 0.205, 0.0628, 0.2511], ["O", 0.8882, 0.1594, 0.0086], ["O", 0.225, 0.8293, 0.6926], ["Hf", 0.0145, 0.2567, 0.4406], ["O", 0.1819, 0.2888, 0.3424]]}, "structure_after_r2scan": {"lattice_angstrom": [[11.211, -0.175, -0.181], [-0.175, 11.394, 0.083], [-0.181, 0.083, 10.749]], "sites_fractional": [["Hf", 0.6832, 0.7129, 0.1782], ["O", 0.8163, 0.0126, 0.4995], ["N", 0.386, 0.9434, 0.1956], ["O", 0.7068, 0.8266, 0.6218], ["Hf", 0.6343, 0.1432, 0.8175], ["Hf", 0.5453, 0.514, 0.487], ["Hf", 0.3663, 0.2276, 0.9956], ["Hf", 0.4059, 0.8627, 0.3643], ["O", 0.6571, 0.0453, 0.9723], ["O", 0.9909, 0.6763, 0.9516], ["O", 0.0456, 0.9158, 0.4055], ["Hf", 0.6495, 0.7681, 0.4549], ["O", 0.9919, 0.6754, 0.6935], ["O", 0.4765, 0.6927, 0.4898], ["O", 0.2688, 0.0523, 0.6954], ["Hf", 0.4861, 0.6774, 0.9014], ["Hf", 0.1697, 0.3618, 0.1655], ["N", 0.0875, 0.1164, 0.547], ["Hf", 0.1663, 0.6779, 0.3207], ["La", 0.6572, 0.4379, 0.9648], ["O", 0.1672, 0.5801, 0.5038], ["O", 0.7932, 0.5677, 0.1589], ["O", 0.6689, 0.3819, 0.4475], ["O", 0.456, 0.8466, 0.9677], ["La", 0.787, 0.6426, 0.7204], ["Hf", 0.8837, 0.9601, 0.335], ["O", 0.5473, 0.6116, 0.0819], ["O", 0.4191, 0.4388, 0.365], ["Hf", 0.932, 0.0756, 0.6583], ["Hf", 0.255, 0.4193, 0.4627], ["Hf", 0.0549, 0.5072, 0.6632], ["O", 0.5311, 0.0013, 0.7357], ["O", 0.4303, 0.759, 0.7414], ["O", 0.3815, 0.51, 0.5931], ["Hf", 0.0345, 0.8033, 0.0846], ["Hf", 0.7501, 0.437, 0.2897], ["O", 0.2579, 0.7819, 0.4631], ["Hf", 0.1841, 0.2135, 0.6787], ["O", 0.0152, 0.6591, 0.2083], ["N", 0.1733, 0.8285, 0.2058], ["Hf", 0.9538, 0.5365, 0.061], ["O", 0.0756, 0.4226, 0.8285], ["O", 0.2962, 0.9964, 0.4263], ["O", 0.2159, 0.207, 0.0964], ["O", 0.7786, 0.0397, 0.7564], ["Hf", 0.7451, 0.3302, 0.6127], ["Hf", 0.4334, 0.3761, 0.725], ["O", 0.7883, 0.7986, 0.3322], ["O", 0.9966, 0.3373, 0.0851], ["N", 0.1126, 0.3598, 0.5714], ["O", 0.7006, 0.612, 0.519], ["O", 0.0251, 0.1873, 0.7798], ["Hf", 0.3157, 0.6826, 0.6134], ["O", 0.2847, 0.3216, 0.8377], ["O", 0.5491, 0.9292, 0.4663], ["Hf", 0.3745, 0.9409, 0.7956], ["Hf", 0.312, 0.8035, 0.0901], ["O", 0.7629, 0.2773, 0.8079], ["O", 0.7375, 0.8276, 0.0573], ["O", 0.52, 0.2762, 0.8638], ["O", 0.2138, 0.5934, 0.7524], ["N", 0.9043, 0.3585, 0.3178], ["O", 0.3302, 0.6394, 0.0079], ["O", 0.4889, 0.1826, 0.1181], ["O", 0.3429, 0.4083, 0.0873], ["O", 0.5636, 0.7955, 0.2762], ["Hf", 0.6593, 0.9972, 0.5971], ["O", 0.2203, 0.5091, 0.282], ["Hf", 0.2442, 0.4962, 0.9079], ["Hf", 0.0638, 0.8015, 0.8034], ["O", 0.5963, 0.4327, 0.6651], ["Hf", 0.1658, 0.95, 0.5512], ["N", 0.85, 0.4629, 0.9265], ["Hf", 0.8625, 0.2195, 0.1805], ["O", 0.9544, 0.938, 0.1557], ["O", 0.1354, 0.5059, 0.0517], ["O", 0.877, 0.46, 0.648], ["Hf", 0.5028, 0.0172, 0.0734], ["O", 0.6469, 0.6286, 0.8656], ["O", 0.7774, 0.0577, 0.2018], ["Hf", 0.9349, 0.3075, 0.893], ["O", 0.0164, 0.9234, 0.6764], ["O", 0.6348, 0.179, 0.6249], ["O", 0.3476, 0.6955, 0.2535], ["O", 0.4274, 0.509, 0.8499], ["O", 0.9801, 0.132, 0.3005], ["O", 0.5951, 0.5598, 0.3008], ["O", 0.8761, 0.2282, 0.5626], ["Hf", 0.4188, 0.541, 0.2046], ["O", 0.1806, 0.8352, 0.9561], ["O", 0.3362, 0.289, 0.5925], ["Hf", 0.8259, 0.9814, 0.015], ["O", 0.9507, 0.8953, 0.9182], ["O", 0.7143, 0.3249, 0.1565], ["N", 0.3804, 0.0614, 0.9364], ["La", 0.1842, 0.0443, 0.2532], ["O", 0.8822, 0.1602, 0.0017], ["O", 0.2222, 0.8285, 0.6975], ["Hf", 0.0114, 0.2596, 0.4405], ["O", 0.1764, 0.2906, 0.3407]]}, "run_times": ["r²SCAN and HSE06 on the channel's crystal in our DFT code (8 atoms): 9 s on 16 vCPUs (AMD EPYC).", "melt, quench and vibrations of the glass with PET-MAD, 6 runs (100 atoms): 1,601 to 2,308 s each on 4 vCPUs (AMD EPYC).", "r²SCAN relaxation of the glass in our DFT code, 6 runs (100 atoms): 247 to 992 s each on 16 vCPUs (Intel Xeon).", "levels of the glass in our DFT code, once with HSE06 and twice with dielectric-dependent PBE0, 6 runs (100 atoms): 444 to 2,434 s each on 16 vCPUs (AMD EPYC, Intel Xeon).", "melt and quench of the insulator on the channel with PET-MAD, 10 runs (229 atoms): 585 to 1,123 s each on 16 vCPUs (AMD EPYC, Intel Xeon).", "r²SCAN relaxation of the stack in our DFT code, 10 runs (229 atoms): 126 to 320 s each on 16 vCPUs (AMD EPYC, Intel Xeon)."]}